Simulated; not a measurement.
{"formula": "CuGe2P3", "space_group": "Cc", "property": "infrared spectrum", "method": {"name": "r²SCAN, from the harmonic vibrations at Γ and the Born charges", "program": "dft", "known_error": "In our tests of r²SCAN on 200 measured infrared and Raman lines of 41 crystals, half of the frequencies were within 1.6% and nine in ten within 7%, soft ones worst, but no intensity was compared with a measurement."}, "notes": ["By symmetry, the optical modes are 16A′ + 17A″, seen in both Raman and infrared spectra.", "Only a few kinds of bond are examined in naming a mode's motion, so it may also stretch others.", "The lines are at their harmonic, transverse frequencies. Stability away from Γ wasn't calculated. Intensities are areas, averaged over directions and for a mole of the formula as it's written. A relative one has the largest as 100. Brackets give the direction of the field that is absorbed. Only the main shares of the kinetic energy are given."], "caution": "Some of these results are doubtful; see the notes after them.", "structure": {"cell": {"a": 6.535, "b": 11.348, "c": 6.549, "beta": 109.2}, "sites": [["Cu", "4a", 0, 0.0843, 0], ["Ge", "4a", 0.0035, 0.2477, 0.4945], ["Ge", "4a", 0.4824, 0.0823, 0.493], ["P", "4a", 0.1103, 0.078, 0.3638], ["P", "4a", 0.1195, 0.2469, 0.8781], ["P", "4a", 0.1354, 0.4179, 0.3748]], "relaxed_in": "r²SCAN", "starting_structure": "a calculated one from the Alexandria database"}, "values": {"infrared_active_lines": 33, "strongest_line_cm-1": null}, "ground_state": {"method": "r²SCAN", "program": "dft", "energy_above_hull_meV_per_atom": 0, "magnetic_order": "none"}, "notes_on_the_results": {"notes": ["In r²SCAN the gap is only 0.18 eV, under the 0.3 eV that we ask of an infrared spectrum. So the spectrum's numbers are only as calculated, and none but the number of lines counts as a value.", "The Born charges, as means over directions and each element's atoms, are −0.19 for Cu, 2.07 for Ge and −1.32 for P. A line's dipole needn't follow from the mean Born charges, since their principal values run from −2.08 to −0.16 for P.", "The remaining notes are on the crystal's structure and ground state.", "In r²SCAN, a gap as narrow as this crystal's is often half the real one, or less."]}, "run_times": {"this_property": ["r²SCAN DFPT Γ-point phonons, permittivity and Born charges with their ground state (12 atoms, 192 k-points, 1,300-point k-mesh for the density and further k-points of its own for the field's response): 7.3 min on 16 vCPUs (AMD EPYC)."]}}